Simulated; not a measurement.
{"film": "amorphous In–Ga–Zn oxide (In:Ga:Zn = 2:1:2)", "defect": "one added H", "method": "Plane-wave PAW DFT in VASP 6.6.1, with the potentials In_d, Ga_d_GW, Zn, O and H, at 450 eV, in a periodic amorphous cell of about 72 metal atoms, made self-consistent at the one k-point (¼, ¼, ¼). Each run begins with a rough one in PBEsol, which in a charged cell gives a BRMIX warning, as it starts from neutral atoms. Every run is a single point at a structure that r²SCAN relaxed in our DFT code, in a cell that a learned potential had quenched. A defect's structure is a minimum from a search about one site. It needn't be the lowest there, nor its charge the stable one. The cell has one defect for about 100 O, and a uniform background cancels any charge. Its O are matched to the perfect film's by the least movement, which also names any vacant site, and a distance from the defect is from the nearest of that site and its H. The O K edge is the absorption of X-rays by one O's 1s electron, in the dipole approximation, as the mean of three polarisations. The cell is made self-consistent, without spin, with a whole 1s electron or half of one taken from that O and from the cell, in the meta-GGA r²SCAN or LAK. With that density held, the empty levels are found at four special k-points. A line's energy is its level, plus the cost in total energy of the whole hole in the same functional, plus one constant for each method, which puts crystalline ZnO's highest peak at 537.6 eV, the median of seven published spectra, which span 1.1 eV. Lines are Gaussians, 1 eV wide at half height, and there are no vibrations or excitations of a second electron. Everything is for 528 to 548 eV. The edge is where the cross-section first reaches 0.25 Mb, the mean energy is weighted by it, and a peak is a maximum that stands out by 3% of the highest. An initial-state shift is the depth of r²SCAN's 1s level with no hole, less the mean in the perfect cell. For that, the levels of the half of the atoms that lie furthest from the defect are aligned with the perfect cell's. The O is the hydroxyl's, or at a vacancy the one within 4 Å whose level the vacancy changes most, up or down. It's compared with the O at the same site of the perfect film. A film's spectrum would be the mean over all its O. The initial-state shifts aren't corrected for the charged defect's periodic images or background. In, Ga and Zn count as bonded to O within 2.65, 2.35 and 2.5 Å, and to H within 2.45, 2.2 and 2.25, and H to O within 1.3.", "film's_making": "The film is modelled by 7 cubic, periodic and stoichiometric cells of 161 atoms, with no surface and no hydrogen of their own. A learned potential cooled each from a melt, at 10 K/ps from 1,900 to 700 K, at no pressure. 1 more of this film's cells was dropped for beginning to crystallise. r²SCAN relaxed the cells to zero pressure, though a cube keeps a shear stress of about 1 GPa, and aged them: it put a vacancy (neutral, and +2) or a proton at each O, or a hydride beside each metal atom, relaxed, undid that and relaxed again, and kept any form that was over 0.04 eV lower with no O–O or metal–metal bond. A wider search can still find lower ones. A sputtered or ALD film isn't made so, and its structure may differ.", "known_errors": "At three sites in r²SCAN with a whole hole, a 3×3×3 mesh in place of the four k-points changed the cross-section by 1% on average, and moved the edge and peaks by at most 0.1 eV, though a faint peak can come or go. No larger cell was tried, and no second code has repeated a spectrum.", "lab_check": "Six measured peaks of crystalline β-Ga₂O₃, In₂O₃ and Mg(OH)₂ were compared with our nearest ones. On the scale that we had fixed beforehand, from the highest peaks of ZnO and MgO, r²SCAN's with a whole hole were 1.0 eV off on average, or 30% of the peaks' spacing, which misses our bar of 15%. That matched different peaks of MgO, so after seeing the spectra we set the scale here on ZnO alone. On it the miss is 0.5 eV (15%) with a whole hole in either functional, which is no fresh test. Half a hole does as well on the oxides, but gives no separate first peak in the hydroxide. The heights weren't checked, and we found no measured spectrum of a film like these or of a defect.", "series": "O K edges: added H atoms in amorphous In–Ga–Zn oxide (In:Ga:Zn = 2:1:2)", "cell": {"name": "cell 3, site 115", "atoms_with_no_defect": "In28 Ga14 Zn28 O91", "side_Å": 12.62, "film's_density_g/cm³": 6.03}, "charge": "+1", "hydrogen_is": "a hydroxyl", "atoms_within_4_Å_of_the_defect_or_described_below,_by_their_numbers_in_this_cell,_xyz_in_Å": "H 161: 0.00 0.00 0.00; O 120: 0.42 0.40 -0.78; In 2: 0.47 2.53 -0.38; In 17: -1.29 0.29 -2.32; O 105: -1.37 -1.68 -1.55; Zn 59: 2.52 -1.07 -0.06; O 156: -1.22 0.00 2.47; Zn 66: -0.18 -1.57 2.26; O 144: 1.82 -1.16 1.82; O 76: 1.34 2.05 1.54; Zn 51: -0.36 1.76 2.45; O 112: -1.30 2.79 0.86; O 139: -2.92 1.00 -1.03; O 133: -0.29 -3.19 1.11; Zn 50: 2.70 0.57 1.96; In 1: 0.06 -3.27 -0.95; O 115: -0.91 2.52 -2.19; O 121: 2.13 -2.92 -0.45; O 79: 3.18 -0.64 -1.89; O 101: 0.16 -0.21 -3.77; In 18: -3.22 1.79 0.85; O 148: 2.73 2.70 -1.10", "O": "atom 120", "is": "a hydroxyl's O", "neighbours_(and_how_many_O_each_metal_has)": "In at 2.16 Å (6 O), In at 2.31 Å (6 O); H at 0.969 Å", "from_the_defect_Å": 0.97, "in_the_perfect_film": "Zn at 1.95 Å (4 O), In at 2.09 Å (6 O), In at 2.20 Å (6 O)", "moved_from_there_Å": 0.25, "initial-state_shift_in_r²SCAN_eV": 0.66, "of_which_the_change_from_the_perfect_film_eV": 1.29, "absorption_in_the_perfect_film": {"cross-section_in_Mb_at_every_0.5_eV_from_528_eV": {"r²SCAN, whole hole": "0.00 0.00 0.00 0.01 0.03 0.08 0.19 0.34 0.56 0.79 0.95 0.90 0.72 0.62 0.64 0.73 0.77 0.69 0.57 0.52 0.57 0.58 0.55 0.51 0.56 0.65 0.63 0.54 0.44 0.40 0.40 0.38 0.34 0.33 0.34 0.34 0.34 0.34 0.35 0.33 0.28", "r²SCAN, half a hole": "0.00 0.00 0.01 0.03 0.08 0.15 0.24 0.37 0.57 0.78 0.94 0.91 0.79 0.72 0.79 0.90 0.91 0.79 0.67 0.67 0.69 0.67 0.63 0.65 0.77 0.84 0.79 0.65 0.55 0.52 0.49 0.43 0.40 0.41 0.39 0.38 0.39 0.41 0.39 0.33 0.32", "LAK, whole hole": "0.00 0.00 0.00 0.01 0.03 0.09 0.20 0.35 0.56 0.80 0.96 0.90 0.73 0.64 0.65 0.72 0.73 0.65 0.53 0.49 0.54 0.55 0.52 0.48 0.54 0.64 0.63 0.53 0.44 0.40 0.40 0.37 0.34 0.32 0.34 0.33 0.33 0.34 0.34 0.30 0.27"}, "peaks_in_eV_(and_Mb)": {"r²SCAN, whole hole": "533.1 (0.96), 535.9 (0.77), 538.3 (0.58), 540.6 (0.65)", "r²SCAN, half a hole": "533.2 (0.95), 535.7 (0.92), 537.9 (0.69), 540.5 (0.84)", "LAK, whole hole": "533.1 (0.96), 535.8 (0.73), 538.3 (0.56), 540.7 (0.65)"}, "edge_eV": {"r²SCAN, whole hole": 531.21, "r²SCAN, half a hole": 531.06, "LAK, whole hole": 531.19}, "mean_energy_eV": {"r²SCAN, whole hole": 538.29, "r²SCAN, half a hole": 538.39, "LAK, whole hole": 538.23}}, "absorption_with_the_defect": {"cross-section_in_Mb_at_every_0.5_eV_from_528_eV": {"r²SCAN, whole hole": "0.00 0.00 0.00 0.00 0.00 0.00 0.00 0.01 0.05 0.14 0.31 0.57 0.96 1.35 1.48 1.20 0.84 0.68 0.64 0.72 0.79 0.74 0.59 0.47 0.51 0.55 0.53 0.52 0.59 0.63 0.57 0.51 0.46 0.42 0.41 0.42 0.40 0.38 0.36 0.33 0.32", "r²SCAN, half a hole": "0.00 0.00 0.00 0.00 0.00 0.00 0.00 0.02 0.05 0.12 0.22 0.36 0.57 0.83 1.12 1.18 1.06 0.90 0.87 0.96 1.00 0.87 0.66 0.62 0.66 0.64 0.63 0.69 0.79 0.77 0.69 0.65 0.59 0.55 0.54 0.51 0.50 0.48 0.41 0.37 0.36", "LAK, whole hole": "0.00 0.00 0.00 0.00 0.00 0.00 0.00 0.01 0.06 0.16 0.34 0.61 0.99 1.35 1.44 1.20 0.85 0.68 0.60 0.66 0.76 0.75 0.61 0.46 0.46 0.53 0.52 0.50 0.54 0.61 0.59 0.52 0.47 0.42 0.40 0.42 0.39 0.37 0.35 0.32 0.31"}, "peaks_in_eV_(and_Mb)": {"r²SCAN, whole hole": "534.9 (1.48), 538.0 (0.79), 542.4 (0.63)", "r²SCAN, half a hole": "535.3 (1.19), 537.9 (1.00), 542.1 (0.80)", "LAK, whole hole": "534.9 (1.45), 538.2 (0.77), 542.6 (0.61)"}, "edge_eV": {"r²SCAN, whole hole": 532.85, "r²SCAN, half a hole": 533.13, "LAK, whole hole": 532.78}, "mean_energy_eV": {"r²SCAN, whole hole": 539.0, "r²SCAN, half a hole": 539.65, "LAK, whole hole": 538.95}}, "change_from_the_perfect_film_eV": {"edge": {"r²SCAN, whole hole": 1.64, "r²SCAN, half a hole": 2.08, "LAK, whole hole": 1.59}, "mean energy": {"r²SCAN, whole hole": 0.72, "r²SCAN, half a hole": 1.26, "LAK, whole hole": 0.72}}, "run_times": ["r²SCAN ground state, with core levels and field gradients, in VASP, 2 runs (161 to 162 atoms): 563 to 564 s each on 16 vCPUs (AMD EPYC, Intel Xeon).", "r²SCAN single point with a core hole, and its absorption at that density, in VASP, 2 runs (161 to 162 atoms): 1,508 to 2,136 s each on 16 vCPUs (AMD EPYC, Intel Xeon).", "r²SCAN single point with half a core hole, and its absorption at that density, in VASP, 2 runs (161 to 162 atoms): 1,713 to 2,039 s each on 16 vCPUs (AMD EPYC, Intel Xeon).", "LAK single point with a core hole, and its absorption at that density, in VASP, 2 runs (161 to 162 atoms): 2,013 to 2,316 s each on 16 vCPUs (AMD EPYC, Intel Xeon).", "LAK ground state, with core levels and field gradients, in VASP, 2 runs (161 to 162 atoms): 686 to 985 s each on 16 vCPUs (AMD EPYC)."]}